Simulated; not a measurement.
{"formula": "LiFeSiO4", "space_group": "Pc", "property": "relaxed structure and formation energy", "method": {"name": "r²SCAN+U (U = 2.5 eV on Fe)", "program": "dft", "known_error": "On oxides and halides with a U in our tests, it missed measured formation enthalpies by 0.03 eV per atom and volumes by 1% on average. Its competing phases and elements may have used any of our builds. Put on one zero, their energies agreed within 0.13 meV per atom in nine of ten, but about one magnetic run in fifty ended in another state."}, "notes": ["A learned potential took the relaxation's first steps, and DFT finished it. No distortion of lower symmetry was looked for, except any that an order of spins or orbitals brings, so the crystal may be unstable against one.", "The hull is built from a list of measured and predicted phases of these elements, in the same method. Most of those were relaxed by a learned potential and then loosely by DFT, which in a few left the potential's cell as it was.", "The energies of the metals with a U, and of O₂, F₂ and Cl₂, each have a shift that is fitted to measured formation enthalpies.", "A label such as O1 counts that element's sites, in the structure's order.", "The formation energy is relative to bcc Li, Fe's fitted energy, diamond Si and O₂'s fitted energy.", "The relaxed crystal is itself among the listed phases, one from the Materials Project.", "Its gap is called direct or indirect in the zone of the magnetic cell, which is twice as large as the crystal's primitive cell and folds its bands.", "In our tests on oxides, the gap in r²SCAN with a U missed measured ones by 0.5 eV on average, and was about as often too wide as too narrow.", "r²SCAN+U can choose the wrong magnetic order, or give one to a crystal that really has none."], "values": {"formation_energy_eV_per_atom": -2.402, "energy_above_hull_meV_per_atom": 82, "band_gap_eV": 3.3, "gap_is_direct": false, "least_direct_gap_eV": 3.33, "density_g_per_cm3": 3.1, "volume_Å3_per_atom": 11.86, "magnetic_order": "antiferromagnetic", "kind_of_order_is_decided_in_this_method": true, "net_moment_μB_per_formula_unit": 0.0, "dimensions_of_bonding": 3, "is_polar": true, "nearest_neighbours_Å": {"Si–O": 1.63, "Fe–O": 1.88, "Li–O": 1.92}, "neighbours": {"Li": "4 O at 1.92 to 1.98 Å [LiO₄ tetrahedron, angles 90 to 122°]", "Fe": "4 O (2 at 1.88 and 2 at 1.90 Å) [FeO₄ tetrahedron, angles 104 to 123°]", "Si": "4 O (1 at 1.63 and 3 at 1.64 Å) [SiO₄ tetrahedron]", "O1, O2, O3 and O4": "1 Si at 1.63 to 1.64 Å, 1 Fe at 1.88 to 1.90 Å and 1 Li at 1.92 to 1.98 Å"}, "shortest_distances_of_other_pairs_Å": {"Fe–Si": 3.0, "Li–Fe": 3.04, "Li–Si": 3.05}, "lowest_mixture_of_other_formulas": [{"formula": "LiFeSi2O6", "space_group": "C2/c", "share_of_atoms": 0.536, "formation_energy_eV_per_atom": -2.677, "structure_is_from": "the Materials Project"}, {"formula": "LiFe5O8", "space_group": "P4_332", "share_of_atoms": 0.25, "formation_energy_eV_per_atom": -1.789, "structure_is_from": "the Materials Project"}, {"formula": "Li2SiO3", "space_group": "Cmc2_1", "share_of_atoms": 0.214, "formation_energy_eV_per_atom": -2.808, "structure_is_from": "the Materials Project"}], "energy_above_that_mixture_meV_per_atom": 82}, "structure": {"cell": {"a": 4.966, "b": 5.541, "c": 7.764, "beta": 128.98}, "sites": [["Li", "2a", 0, 0.1655, 0], ["Fe", "2a", 0.2467, 0.336, 0.7478], ["Si", "2a", 0.7453, 0.3321, 0.251], ["O", "2a", 0.036, 0.1756, 0.473], ["O", "2a", 0.4001, 0.3614, 0.2317], ["O", "2a", 0.6331, 0.2065, 0.0235], ["O", "2a", 0.8987, 0.3979, 0.772]], "relaxed_in": "r²SCAN+U (U = 2.5 eV on Fe)", "before_relaxation": {"source": "a calculated one from the Materials Project", "space_group": "Pc", "cell": {"a": 5.055, "b": 5.662, "c": 7.875, "beta": 129.25}, "sites": [["Li", "2a", 0, 0.1626, 0], ["Fe", "2a", 0.2481, 0.3393, 0.7485], ["Si", "2a", 0.747, 0.3349, 0.2516], ["O", "2a", 0.0354, 0.1789, 0.4739], ["O", "2a", 0.4027, 0.3638, 0.2312], ["O", "2a", 0.6342, 0.2093, 0.0244], ["O", "2a", 0.901, 0.3989, 0.7723]]}}, "notes_on_the_results": {"notes": ["Through its 4 O, Li shares corners with 4 Fe and 4 Si. Through its 4 O, Fe shares corners with 4 Li and 4 Si. Through its 4 O, Si shares corners with 4 Li and 4 Fe.", "Another structure of this formula, one from the Materials Project in space group R3, lies 62 meV per atom below the crystal. That structure has a formation energy of −2.464 eV per atom and 12.0 Å³ per atom, and is listed with 42 atoms in its primitive cell. On its own mesh of k-points, that structure's gap is 3.4 eV in r²SCAN+U (a full calculation may find another magnetic order, and a gap that differs by about 1 eV).", "Occupations of the d shells' natural orbitals, out of 1 for each spin, with U = 2.5 eV on Fe: Fe, majority 1.00 × 2, 0.99 × 3 and minority 0.22, 0.21, 0.17, 0.14, 0.08."]}, "run_times": {"relaxation_and_ground_state": ["r²SCAN+U single point, 11 runs: from 11 s (14 atoms, 54 k-points, light settings) to 30 s (28 atoms, 24 k-points, spin-polarised, light settings) on 4 vCPUs (AMD EPYC), summing to 3.7 min.", "r²SCAN+U single point, 9 runs (spin-polarised): from 8 s (28 atoms, 32 k-points, light settings) to 24 s (28 atoms, 120 k-points) on 16 vCPUs (AMD EPYC), summing to 2.1 min.", "r²SCAN+U relaxation (14 atoms, 54 k-points, spin-polarised, 6 steps): 11 s on 16 vCPUs (AMD EPYC).", "r²SCAN+U single point with band energies, 2 runs (28 atoms, 120 k-points, spin-polarised): 28 s (bands at 19 k-points) and 62 s (bands at 92 k-points) on 16 vCPUs (AMD EPYC).", "Together these used 75 vCPU-minutes."]}}